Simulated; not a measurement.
{"material": "amorphous SiO₂/largely crystalline HfO₂ with an oxide layer of 50% Lu and 50% Nd", "family": "dipole layers between amorphous silica and largely crystalline hafnia", "design": {"dopant": "Lu", "codopant": "Nd", "share": 50}, "added_cations_1e14_per_cm2": {"Lu": 3.63, "Nd": 3.63}, "method": "Learned potentials made this structure. NEP89 quenched the two films, and PET-MAD relaxed them, and then, with every mass set to 25 u, melted the middle of the stack at 5000 K, held it at 3200 K for 4.5 ps, cooled it to 1400 K in 9 ps and then to 100 K, and relaxed it. r²SCAN in our DFT code at 500 eV (PAW, Γ point, dipole correction) then relaxed it for up to 12 steps, towards 0.12 eV/Å. Atoms tagged 0 stayed where the potentials put them, and those tagged 2 moved as one body. The undoped stacks' and crystalline oxides' values were calculated beforehand in our DFT code, with the same PAW files. A threshold shift is the vacuum step of a blank, which is the same stack with a layer of HfO₂, less this stack's. The learned potential is poor for open 4f shells, so it melted La in place of Nd, and only the DFT relaxation tells the two apart. There Nd is trivalent, with its 4f electrons held in the core, so their levels are left out of the gap.", "check_against_measurements": "This method missed its check: for six elements, differences between mean shifts were 0.32 V off, where 0.25 was allowed and predicting no change gives 0.44. That supports a large change's direction, and not its size. The other quantities are unchecked. No measured shift was compared for Lu. No measured shift was compared for Nd.", "limits": "There is no silicon channel, gate metal or fixed charge, and the layer was put at the interface by hand. The potentials have no explicit long-range electrostatics. PET-MAD's energies favour large dipoles more than r²SCAN's do, so it probably exaggerates differences between layers. The slab's free faces can set its gap. The melt's height is fixed by an assumed volume for each oxide, which the added thickness mostly repeats.", "note": "This is one small glass. Its step scatters from glass to glass by 0.6 to 1.2 V, depending on the layer, so only the mean of many is a prediction. A state's shares are as our DFT code divides it among the atoms, and another division would give other shares.", "caution": "Some of these results are doubtful; see the notes after them.", "zero_of_the_shifts": "The blank only adds HfO₂ to HfO₂, which should shift nothing, yet its vacuum step lies 0.26 ± 0.05 V from that of the stack with no layer, for an unknown cause. So the zero of these shifts is unsure by about that much, and those from the blank were mostly more negative than the measured ones.", "threshold_shift_of_all_cells_V": {"mean": -0.295, "standard_error": 0.064, "cells": 128, "mean_from_the_stack_with_no_layer": -0.03}, "r2SCAN": {"vacuum_step_hafnia_less_silica_eV": -1.037, "slab_gap_eV": 4.329, "highest_filled_state_shares": {"O": 0.94, "Si": 0.01, "Hf": 0.01, "Nd": 0.01, "Lu": 0.03}, "lowest_empty_state_shares": {"O": 0.56, "Si": 0.05, "Hf": 0.16, "Nd": 0.07, "Lu": 0.16}, "threshold_shift_V": -0.507, "largest_force_left_eV_per_angstrom": 0.059, "dopants": {"Lu": {"effective_coordination_number": 6.03, "oxygen_bond_angstrom": 2.286, "share_of_its_oxygens_on_Si": 0.45, "share_of_its_oxygens_on_Hf": 0.6}, "Nd": {"effective_coordination_number": 5.39, "oxygen_bond_angstrom": 2.387, "share_of_its_oxygens_on_Si": 0.47, "share_of_its_oxygens_on_Hf": 0.59}}, "Si_O_Si_bridges": 41, "oxygens_on_one_Si": 14, "O_O_bonds": 0}, "structure_from_the_learned_potentials": {"cell_angstrom": [10.5, 10.5, 29.0], "elements": "O Si Si Si O O O Si O O O O O O O Si O O Si Si O O Si O O Si O O Si O Si O Si O Si O O O Si O O O O O Si Si O O O Si O O O O Si O O Si O O O O O Si O Si O Si Si Si O O O O O Hf O Hf O O Hf Hf Hf Hf Hf O O O Hf O O O O Hf O Hf O O O O O O O O O O O O O Hf O Hf Hf O Hf Hf O O O O Hf Hf O O O Hf O O Hf O Hf Hf Hf O O O Hf O O O O Hf O O Nd O O Lu O O Nd O O Lu O Lu Nd O O Nd O O O Lu", "tags": "11101010011010101100010010001110100001111110111101101010100001010011101011112111111121212122222122121222122212212221111121112221112222112212212111111111111111111111", "positions_angstrom": [[9.835, 9.554, 12.677], [6.833, 9.596, 10.243], [2.12, 7.052, 11.589], [6.634, 8.382, 7.302], [5.791, 2.476, 14.204], [3.826, 2.789, 8.616], [8.994, 2.326, 9.66], [9.465, 2.589, 8.069], [0.504, 2.255, 7.606], [7.307, 9.935, 13.198], [1.792, 8.044, 12.801], [0.215, 10.23, 7.563], [6.896, 0.727, 10.285], [9.564, 5.928, 5.882], [6.664, 3.442, 10.771], [0.152, 10.073, 5.928], [10.427, 5.225, 10.116], [6.132, 6.194, 11.019], [8.408, 1.641, 5.633], [4.251, 2.934, 7.077], [5.741, 6.997, 7.303], [5.486, 8.932, 10.887], [5.97, 5.375, 7.224], [7.142, 5.053, 6.161], [4.639, 3.589, 16.244], [5.689, 0.572, 5.895], [8.088, 7.968, 6.758], [10.138, 7.206, 8.192], [0.801, 4.445, 11.287], [10.487, 3.503, 12.251], [5.888, 4.767, 10.195], [8.391, 1.663, 7.267], [2.99, 4.06, 9.4], [6.766, 9.087, 8.744], [2.854, 0.858, 5.94], [1.548, 0.157, 5.268], [4.211, 0.313, 5.225], [1.206, 0.777, 9.757], [8.388, 8.812, 12.621], [3.144, 1.953, 14.401], [4.264, 4.685, 10.193], [8.22, 7.522, 13.562], [2.06, 5.29, 8.666], [4.683, 4.481, 6.778], [7.652, 2.13, 10.722], [5.226, 7.464, 11.548], [6.098, 9.007, 15.302], [8.365, 1.881, 12.134], [3.076, 2.492, 6.015], [4.69, 1.367, 14.6], [1.382, 7.383, 10.168], [6.43, 4.784, 8.66], [8.06, 8.839, 11.013], [9.149, 4.119, 7.673], [5.895, 9.397, 13.751], [2.651, 0.53, 7.55], [3.699, 7.099, 11.336], [9.586, 7.378, 6.659], [9.504, 0.503, 5.234], [8.792, 3.213, 5.234], [6.974, 1.133, 5.044], [1.91, 3.478, 10.489], [6.045, 9.573, 6.389], [5.694, 3.935, 15.042], [5.433, 1.809, 6.931], [8.686, 4.574, 6.179], [7.285, 4.347, 15.288], [1.938, 1.036, 15.032], [0.724, 6.284, 9.143], [1.196, 0.878, 8.184], [2.395, 9.947, 15.175], [10.424, 8.464, 5.762], [10.332, 8.414, 15.419], [2.838, 2.918, 18.161], [10.183, 2.684, 18.299], [1.432, 6.634, 18.587], [10.169, 1.326, 22.141], [8.474, 1.445, 18.399], [3.508, 5.62, 18.922], [6.443, 5.55, 18.687], [3.011, 3.959, 19.873], [10.187, 9.312, 19.802], [6.668, 9.502, 19.818], [4.974, 6.89, 18.431], [6.669, 5.105, 23.529], [10.176, 0.094, 18.126], [4.92, 9.057, 23.894], [4.897, 3.051, 20.144], [4.921, 7.689, 22.424], [10.03, 5.45, 18.166], [3.165, 3.854, 21.944], [6.669, 6.572, 22.135], [10.172, 3.854, 21.947], [10.169, 5.103, 23.532], [3.167, 1.325, 22.138], [8.354, 6.659, 18.669], [4.916, 3.807, 23.894], [1.422, 9.053, 23.895], [3.116, 8.133, 18.202], [10.168, 6.573, 22.139], [6.774, 8.14, 18.334], [1.421, 3.806, 23.906], [1.418, 0.996, 23.956], [8.419, 1.0, 23.955], [6.874, 2.768, 18.23], [8.415, 6.251, 23.953], [6.676, 3.852, 21.946], [4.92, 0.998, 23.948], [6.812, 0.178, 18.06], [4.92, 2.439, 22.423], [6.676, 9.102, 21.94], [0.798, 9.198, 14.003], [1.418, 7.688, 22.421], [1.418, 6.25, 23.953], [8.42, 7.69, 22.421], [10.124, 4.051, 19.782], [8.45, 5.187, 20.11], [1.766, 5.843, 16.734], [10.165, 7.905, 18.316], [1.391, 2.637, 20.27], [10.169, 10.35, 23.527], [3.191, 9.443, 19.807], [4.93, 0.09, 19.881], [4.905, 7.996, 20.231], [3.171, 6.574, 22.139], [6.671, 10.353, 23.525], [10.171, 9.102, 21.94], [8.462, 0.008, 19.972], [6.81, 3.929, 19.832], [8.45, 7.954, 20.29], [1.418, 2.441, 22.43], [8.421, 2.443, 22.428], [3.168, 10.35, 23.525], [8.424, 3.808, 23.905], [4.792, 0.066, 13.588], [8.448, 2.662, 20.266], [3.168, 5.102, 23.53], [6.673, 1.324, 22.136], [4.868, 7.174, 16.486], [4.921, 6.25, 23.956], [8.422, 9.056, 23.897], [1.336, 1.364, 18.476], [3.168, 9.102, 21.938], [1.311, 5.188, 19.994], [0.099, 1.297, 11.552], [1.642, 5.584, 12.09], [0.742, 0.834, 13.947], [6.455, 6.666, 15.004], [5.472, 7.899, 13.14], [8.108, 6.862, 16.549], [8.934, 2.658, 14.58], [5.147, 5.194, 14.215], [8.554, 1.2, 16.251], [4.988, 1.613, 18.117], [1.419, 10.483, 20.008], [3.979, 9.236, 16.477], [10.118, 5.986, 15.705], [4.796, 0.766, 16.09], [1.486, 1.735, 16.372], [8.276, 9.349, 16.431], [0.289, 3.91, 15.205], [1.458, 7.952, 20.264], [3.117, 0.191, 18.07], [2.418, 3.858, 16.204]]}, "structure_after_r2SCAN": {"cell_angstrom": [10.5, 10.5, 29.0], "elements": "O Si Si Si O O O Si O O O O O O O Si O O Si Si O O Si O O Si O O Si O Si O Si O Si O O O Si O O O O O Si Si O O O Si O O O O Si O O Si O O O O O Si O Si O Si Si Si O O O O O Hf O Hf O O Hf Hf Hf Hf Hf O O O Hf O O O O Hf O Hf O O O O O O O O O O O O O Hf O Hf Hf O Hf Hf O O O O Hf Hf O O O Hf O O Hf O Hf Hf Hf O O O Hf O O O O Hf O O Nd O O Lu O O Nd O O Lu O Lu Nd O O Nd O O O Lu", "tags": "11101010011010101100010010001110100001111110111101101010100001010011101011112111111121212122222122121222122212212221111121112221112222112212212111111111111111111111", "positions_angstrom": [[10.037, 9.729, 12.487], [6.972, 9.628, 10.216], [2.217, 7.142, 11.554], [6.634, 8.382, 7.302], [5.979, 2.712, 13.978], [3.826, 2.789, 8.616], [9.049, 2.366, 9.667], [9.465, 2.589, 8.069], [0.504, 2.255, 7.606], [7.518, 10.004, 12.961], [1.847, 8.098, 12.789], [0.215, 10.23, 7.563], [7.02, 0.759, 10.284], [9.564, 5.928, 5.882], [6.69, 3.462, 10.767], [0.152, 10.073, 5.928], [10.473, 5.312, 10.16], [6.174, 6.216, 11.016], [8.408, 1.641, 5.633], [4.251, 2.934, 7.077], [5.741, 6.997, 7.303], [5.658, 8.988, 10.93], [5.97, 5.375, 7.224], [7.142, 5.053, 6.161], [4.919, 3.738, 16.134], [5.689, 0.572, 5.895], [8.088, 7.968, 6.758], [10.138, 7.206, 8.192], [0.876, 4.534, 11.302], [10.563, 3.626, 12.298], [5.906, 4.787, 10.205], [8.391, 1.663, 7.267], [3.004, 4.072, 9.406], [6.766, 9.087, 8.744], [2.854, 0.858, 5.94], [1.548, 0.157, 5.268], [4.211, 0.313, 5.225], [1.226, 0.78, 9.749], [8.627, 8.892, 12.446], [3.373, 2.136, 14.105], [4.28, 4.694, 10.201], [8.48, 7.606, 13.389], [2.08, 5.31, 8.672], [4.683, 4.481, 6.778], [7.714, 2.181, 10.746], [5.336, 7.525, 11.563], [6.402, 9.277, 15.164], [8.465, 2.012, 12.144], [3.076, 2.492, 6.015], [4.91, 1.566, 14.345], [1.457, 7.452, 10.135], [6.43, 4.784, 8.66], [8.271, 8.862, 10.844], [9.149, 4.119, 7.673], [6.125, 9.549, 13.6], [2.651, 0.53, 7.55], [3.795, 7.243, 11.324], [9.586, 7.378, 6.659], [9.504, 0.503, 5.234], [8.792, 3.213, 5.234], [6.974, 1.133, 5.044], [1.911, 3.494, 10.489], [6.045, 9.573, 6.389], [5.916, 4.121, 14.886], [5.433, 1.809, 6.931], [8.686, 4.574, 6.179], [7.505, 4.551, 15.098], [2.154, 1.31, 14.819], [0.76, 6.337, 9.15], [1.196, 0.878, 8.184], [2.571, 10.213, 15.017], [10.424, 8.464, 5.762], [10.422, 8.745, 15.262], [3.033, 3.331, 17.962], [10.437, 3.054, 18.108], [1.691, 7.012, 18.458], [10.414, 1.731, 21.968], [8.726, 1.816, 18.171], [3.749, 6.005, 18.778], [6.661, 5.936, 18.591], [3.253, 4.328, 19.696], [10.432, 9.695, 19.622], [6.897, 9.91, 19.647], [5.213, 7.267, 18.293], [6.914, 5.51, 23.357], [10.443, 0.455, 17.948], [5.166, 9.462, 23.721], [5.137, 3.441, 19.954], [5.166, 8.094, 22.251], [10.276, 5.819, 18.02], [3.41, 4.26, 21.771], [6.914, 6.978, 21.962], [10.418, 4.26, 21.774], [10.414, 5.509, 23.36], [3.412, 1.731, 21.966], [8.588, 7.019, 18.546], [5.161, 4.213, 23.721], [1.667, 9.459, 23.723], [3.356, 8.511, 18.054], [10.413, 6.979, 21.966], [7.033, 8.535, 18.162], [1.666, 4.212, 23.733], [1.663, 1.402, 23.783], [8.664, 1.405, 23.782], [7.146, 3.158, 18.036], [8.66, 6.657, 23.78], [6.921, 4.258, 21.774], [5.165, 1.403, 23.775], [7.041, 0.559, 17.863], [5.165, 2.844, 22.25], [6.922, 9.507, 21.768], [0.961, 9.438, 13.876], [1.663, 8.094, 22.248], [1.663, 6.656, 23.78], [8.665, 8.096, 22.249], [10.372, 4.407, 19.61], [8.697, 5.549, 19.952], [2.009, 6.238, 16.583], [10.388, 8.27, 18.146], [1.635, 3.018, 20.095], [10.414, 10.756, 23.354], [3.446, 9.854, 19.64], [5.17, 0.491, 19.704], [5.153, 8.398, 20.063], [3.416, 6.98, 21.966], [6.916, 10.759, 23.353], [10.416, 9.508, 21.767], [8.705, 0.39, 19.762], [7.056, 4.282, 19.66], [8.694, 8.342, 20.13], [1.663, 2.847, 22.257], [8.666, 2.848, 22.255], [3.413, 10.755, 23.352], [8.669, 4.214, 23.732], [5.039, 0.229, 13.39], [8.702, 3.036, 20.091], [3.413, 5.508, 23.358], [6.918, 1.73, 21.963], [5.1, 7.492, 16.347], [5.166, 6.656, 23.783], [8.668, 9.462, 23.724], [1.582, 1.726, 18.279], [3.413, 9.507, 21.766], [1.555, 5.562, 19.837], [0.151, 1.451, 11.504], [1.805, 5.646, 12.028], [0.919, 1.086, 13.77], [6.693, 6.868, 14.914], [5.637, 8.006, 13.14], [8.302, 7.13, 16.435], [9.208, 3.027, 14.432], [5.298, 5.409, 14.163], [8.816, 1.506, 16.066], [5.233, 2.029, 17.824], [1.67, 10.877, 19.833], [4.191, 9.55, 16.309], [10.348, 6.362, 15.682], [5.024, 1.02, 15.855], [1.76, 2.074, 16.144], [8.425, 9.667, 16.352], [0.514, 4.304, 15.086], [1.697, 8.346, 20.093], [3.367, 0.574, 17.881], [2.627, 4.237, 16.011]]}, "notes_on_the_results": {"known_limit": "Where our DFT code holds a lanthanide's 4f shell in the core, it uses pslibrary's PAW files with an added f projector. That projector was set by agreement with VASP, so a repeat in VASP isn't wholly independent. "}, "run_times": ["melt and quench of 2 cells with the learned potential PET-MAD, 64 runs (164 atoms): 2,451 to 6,297 s each on 4 vCPUs (AMD EPYC, Intel Xeon).", "r²SCAN relaxation in our DFT code, 128 runs (164 atoms): 128 to 1,250 s each on 16 vCPUs (AMD EPYC, Intel Xeon).", "HSE06 single point in our DFT code, 4 runs (164 atoms): 422 to 1,020 s each on 16 vCPUs (AMD EPYC, Intel Xeon)."]}